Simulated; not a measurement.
{"formula": "NaNbO3", "space_group": "Pbcm", "property": "relaxed structure and ground state", "method": {"name": "LDA", "program": "dft", "in_general": "The crystal is relaxed with density functional theory in a plane-wave PAW code, using LDA, the local density approximation, with spin. DFT starts from a learned potential's guess (PET-MAD or PET-OMat) where that lies near the starting structure, and from the starting structure too where the guess goes far. A few collinear magnetic orders are tried wherever a moment survives, and the relaxation keeps the starting symmetry unless such an order lowers it. All this is at 0 K, for perfectly ordered crystals, without zero-point energy, spin–orbit coupling, a Hubbard U or long-range dispersion forces.", "caveats": ["Its PAW files were made for PBE, and in tests two programs' LDA formation energies typically differed by 0.01 eV per atom, and by 0.02 in oxides."]}, "values": {"volume_Å3_per_atom": 11.4, "density_g_per_cm3": 4.77, "formation_energy_eV_per_atom": -2.809, "band_gap_eV": 2.39, "least_direct_gap_eV": 2.41, "magnetic_order": "none"}, "structure": {"cell": {"a": 5.42, "b": 5.493, "c": 15.317}, "sites": [["Na", "4c", 0.2558, 0.25, 0], ["Na", "4d", 0.2596, 0.2067, 0.25], ["Nb", "8e", 0.2451, 0.7307, 0.1253], ["O", "4c", 0.678, 0.25, 0], ["O", "4d", 0.1755, 0.7755, 0.25], ["O", "8e", 0.0433, 0.0446, 0.1068], ["O", "8e", 0.4589, 0.0362, 0.6442]], "relaxed_in": "LDA", "starting_structure": "a measured one from the Crystallography Open Database", "before_relaxation": {"space_group": "Pbcm", "cell": {"a": 5.501, "b": 5.562, "c": 15.537}, "sites": [["Na", "4c", 0.229, 0.25, 0], ["Na", "4d", 0.229, 0.217, 0.25], ["Nb", "8e", 0.2531, 0.7344, 0.1251], ["O", "4c", 0.678, 0.25, 0], ["O", "4d", 0.213, 0.778, 0.25], ["O", "8e", 0.035, 0.022, 0.113], ["O", "8e", 0.477, 0.051, 0.651]]}}, "measured": ["Measured at an unlisted temperature: a = 5.501 Å, b = 5.562 Å and c = 15.537 Å (Mishchuk et al., Inorganic Materials, 2004; COD 9014348). The relaxed volume is 4.1% smaller. In the measured cell, the relaxed fractional coordinates put every atom within 0.21 Å of its measured place."], "notes_on_the_results": {"notes": ["Relaxed NaNbO₃: space group Pbcm, 40 atoms in the primitive cell, 11.40 Å³ per atom, 4.77 g/cm³", "Neighbours: Na1 has 9 O (3 at 2.29 to 2.30 and 6 at 2.73 to 2.81 Å) [3 more O at 3.12 to 3.13 Å]. Na2 has 8 O at 2.39 to 2.64 Å [2 more O at 3.08 to 3.16 Å]. Nb has 6 O at 1.89 to 2.07 Å [NbO₆ octahedron, angles 85 to 96°]. O1 and O3 have 2 Nb at 1.89 to 2.06 Å (151 to 156° apart) and 3 Na (1 at 2.29 to 2.30 and 2 at 2.64 to 2.81 Å). O2 has 2 Nb at 1.96 Å (153° apart) and 2 Na at 2.39 and 2.41 Å. O4 has 2 Nb at 1.89 and 2.07 Å (159° apart) and 3 Na (1 at 2.41, 1 at 2.60 and 1 at 2.73 Å). The shortest Na–Nb distance is 3.24 Å, Na–Na 3.79 Å and Nb–Nb 3.82 Å.", "DFT ends in this structure both from the starting structure and from a learned potential's guess.", "Formation energy: −2.809 eV per atom, from bcc Na (space group Im-3m), bcc Nb (space group Im-3m) and O₂ molecules.", "Magnetism: no moments survive from a start with parallel spins.", "Band gap (LDA): 2.39 eV, indirect, from the zone-boundary point k = (0.5, 0.5, 0) to Γ. The least direct gap is 2.41 eV, at Γ. Here k is in the reciprocal axes of the conventional cell."]}, "run_times": {"this_calculation": ["The learned potential PET-MAD, first guess at the structure, which DFT may not use (40 atoms): 10 s on 4 vCPUs (AMD EPYC).", "LDA single point, 2 runs (40 atoms, 18 k-points, spin-polarised): 14 to 16 s each on 4 vCPUs (AMD EPYC).", "LDA single point (40 atoms, 100 k-points): 8 s on 16 vCPUs (AMD EPYC).", "LDA relaxation (40 atoms, 18 k-points, 6 steps): 24 s on 16 vCPUs (Intel Xeon).", "LDA relaxation (40 atoms, 12 k-points, 7 steps): 22 s on 4 vCPUs (AMD EPYC).", "LDA single point with band energies, 2 runs (40 atoms, 18 k-points): 8 s (bands at 39 k-points) and 22 s (bands at 48 k-points) on 16 vCPUs.", "Together these used 21 vCPU-minutes."]}}